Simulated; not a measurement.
{"material": "amorphous Ge₃₂Si₂₉Te₃₉", "nominal_atomic_percent": {"Ge": 32.0, "Si": 29.0, "Te": 39.0}, "how_its_cells_were_made": "A learned potential (a NEP) cooled 6 melts of about 100 atoms (starting temperature 1200 K) at 0.7 K/ps, under 0.3 GPa, and another, PET-MAD, annealed them. VASP, in r²SCAN+rVV10 without spin, then relaxed each glass's atoms and volume at 0 K. The melts were cooled under a load, which was chosen to bring six trial glasses near their measured densities. So fast a quench leaves more disorder than a real glass has, and the composition may really crystallise or unmix.", "cell": "Number 1 of 6. One cell's values scatter about the glass's.", "atoms_in_the_cell": {"Ge": 32, "Si": 29, "Te": 39}, "structure": {"method": "A learned potential's quench, last relaxed in r²SCAN+rVV10 by our DFT code.", "cubic_cell_side_angstrom": 14.262, "positions_angstrom": {"Ge": [[5.46, 5.51, 11.55], [3.66, 10.89, 0.38], [6.64, 0.08, 10.17], [7.26, 6.91, 8.23], [13.51, 2.72, 6.42], [7.61, 4.84, 6.71], [4.32, 2.96, 2.02], [12.42, 10.06, 0.39], [6.6, 3.64, 12.78], [10.93, 4.48, 5.03], [10.06, 1.3, 7.6], [10.41, 5.04, 13.84], [6.56, 2.88, 0.9], [5.59, 11.57, 1.9], [4.87, 13.05, 8.97], [2.92, 0.98, 6.26], [6.99, 13.55, 2.47], [9.0, 8.82, 8.74], [9.29, 10.71, 2.8], [0.49, 6.77, 13.32], [11.73, 9.54, 5.95], [1.46, 7.26, 1.45], [5.43, 1.73, 11.6], [14.12, 0.25, 3.39], [8.73, 0.03, 13.4], [9.04, 0.55, 9.69], [2.14, 14.17, 4.22], [0.43, 3.31, 0.69], [4.54, 4.9, 9.2], [4.36, 7.76, 12.45], [8.56, 1.86, 4.36], [2.54, 13.68, 8.18]], "Si": [[2.37, 3.76, 8.99], [10.2, 13.54, 6.23], [12.49, 9.61, 10.75], [2.38, 11.76, 4.5], [8.49, 3.15, 2.34], [10.51, 13.49, 0.5], [6.56, 0.61, 4.46], [12.13, 12.25, 13.55], [9.63, 12.48, 10.14], [10.52, 3.21, 1.2], [12.43, 1.61, 4.38], [8.99, 3.67, 12.35], [10.4, 0.31, 4.19], [8.44, 11.16, 8.54], [7.51, 6.26, 10.51], [4.33, 3.85, 4.27], [13.93, 0.98, 1.1], [8.39, 12.12, 6.42], [4.96, 1.99, 5.51], [9.63, 1.53, 11.8], [11.86, 3.48, 3.09], [11.65, 1.27, 0.45], [6.83, 0.57, 0.46], [9.3, 3.17, 6.19], [11.72, 11.83, 11.2], [8.22, 5.42, 2.8], [0.5, 10.64, 3.61], [1.72, 2.97, 6.84], [9.46, 13.11, 2.56]], "Te": [[13.78, 12.83, 10.14], [2.4, 4.98, 5.41], [11.98, 12.05, 7.17], [3.16, 12.39, 10.97], [12.1, 1.27, 12.17], [6.15, 5.65, 4.47], [5.95, 10.63, 8.78], [0.27, 5.01, 9.32], [4.81, 10.49, 12.25], [8.34, 9.96, 5.12], [2.04, 7.28, 11.24], [0.68, 10.23, 10.63], [11.64, 8.29, 8.61], [5.98, 2.92, 7.71], [12.83, 5.26, 6.58], [0.0, 8.68, 5.06], [12.82, 12.25, 3.3], [7.69, 12.43, 11.89], [4.8, 14.18, 13.41], [1.97, 11.39, 6.95], [3.36, 0.49, 2.02], [2.89, 4.1, 0.2], [2.88, 1.99, 10.8], [9.64, 6.65, 4.52], [6.11, 13.12, 6.2], [12.21, 8.07, 12.83], [9.38, 4.64, 10.03], [13.86, 4.35, 12.69], [7.56, 10.08, 0.99], [12.44, 1.7, 8.57], [11.25, 9.01, 2.5], [0.25, 13.32, 13.8], [0.72, 9.9, 1.09], [4.44, 10.37, 4.01], [4.72, 7.17, 7.84], [4.02, 8.1, 0.85], [13.97, 4.78, 2.77], [8.45, 8.51, 11.31], [8.23, 6.46, 0.55]]}}, "density": {"method": "The volume that VASP's r²SCAN+rVV10 gave after the learned potential's quench.", "known_error": "It was about 4% under the measured density in 32 chalcogenide glasses and films.", "g_per_cm3": 4.65}, "thermal_conductivity": {"method": "Calculated by the harmonic theory of Allen and Feldman, in r²SCAN+rVV10 without spin, by our plane-wave PAW DFT code. That relaxed the cell's atoms again at its volume, to 0.003 eV/Å, and found its force constants by perturbation theory, at 300 eV and Γ. They were interpolated to 4×4×4 wavevectors. The long-ranged forces of the Born charges are left out in this cell, where the filled and empty levels at that k-point, which may be a defect's, lie within 0.5 eV, and the levels there are smeared by 0.05 eV. A mode's diffusivity sums its couplings to the others by the heat flux, and we gave that sum's delta function a Gaussian's standard deviation of 0.47 meV, which is four spacings of the lower half of the modes. The modes have Bose–Einstein statistics, and the structure is frozen at every temperature. Anharmonicity, the long free paths of sound waves, any electrons' heat and a film's interfaces are left out.", "known_error": "It usually reads low, and it failed its check on changes. For about 35 chalcogenide glasses and films at room temperature, it gave a median of about 0.75 of the measured value, and 0.6 to 1.15 for eight in ten. Most bulk selenides read about 0.7, as did Ge₂Sb₂Te₅, the best-measured film, while one laboratory's films and two Te-rich glasses mostly read high. It followed the changes among bulk Ge–Ga–Se glasses, but among like tellurides it did worse than assuming none. Other temperatures are unchecked, and many such glasses soften or crystallise below 600 K.", "at_300_k_w_per_m_k": 0.167, "along_x_y_and_z_at_300_k_w_per_m_k": [0.173, 0.148, 0.181], "by_temperature_w_per_m_k": {"100 K": 0.147, "150 K": 0.158, "200 K": 0.163, "250 K": 0.166, "300 K": 0.167, "400 K": 0.169, "500 K": 0.17, "600 K": 0.17}}, "run_times": ["r²SCAN+rVV10 relaxation, perturbation theory and Allen–Feldman sums in our DFT code (100 atoms): 491 s on 16 vCPUs (AMD EPYC)."]}